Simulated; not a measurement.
{"formula": "GeO", "space_group": "Pmn2_1", "property": "Bader charges", "method": {"name": "r²SCAN+rVV10, with Bader's analysis of the density", "program": "our DFT code", "known_error": "In our tests on over 100 crystals, our DFT code's and VASP's mean charges of an element differed by 0.01 e in the median, and by about 0.3 e at most, in perchlorates, where our DFT code's match a calculation with all the electrons."}, "notes": ["A Bader charge is not an oxidation state: in a salt it's usually smaller, and in an alloy it also counts how the atoms share the space.", "Our own script averages the atoms' charges, and gives any maximum of the density on a bond between two like atoms of a non-metal or metalloid to those atoms.", "The remaining notes are on the crystal's structure and ground state.", "The gap in r²SCAN+rVV10 is typically 20 to 30% too narrow, by our tests."], "caution": "The crystal's structure or ground state is in some doubt; see the notes after the results.", "values": {"mean_charges_e": {"Ge": 1.3, "O": -1.3}, "mean_basin_volumes_Å3": {"Ge": 17.4, "O": 13.2}}, "structure": {"cell": {"a": 2.962, "b": 4.49, "c": 4.608}, "sites": [["Ge", "2a", 0, 0.2353, 0], ["O", "2a", 0, 0.988, 0.3402]], "relaxed_in": "r²SCAN+rVV10", "starting_structure": "a calculated one from the Alexandria database"}, "ground_state": {"method": "r²SCAN+rVV10", "program": "our DFT code", "energy_above_hull_meV_per_atom": 212, "magnetic_order": "none"}, "notes_on_the_results": {"notes": ["The remaining notes are on the crystal's structure and ground state.", "Another structure of this formula, one built by analogy with a form of PbO, in space group Pca2_1, lies 42 meV per atom below the crystal."]}, "run_times": {"this_property": ["Our DFT code, r²SCAN+rVV10 single point with Bader charges (4 atoms, 616 k-points): 10 s on 4 vCPUs (AMD EPYC)."]}}